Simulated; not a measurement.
{"formula": "TiO2", "space_group": "C2/m", "property": "orbital make-up of the electronic states", "method": {"name": "r²SCAN, with Löwdin's projections of the states", "program": "our DFT code", "known_error": "In our tests on 61 crystals, our DFT code and VASP agreed within 0.05 eV on a centre and 1 point on a share nine times in ten, but another choice of orbitals often changes a share by 10 to 60% of itself, and typically moves a centre by 0.1 eV, or by 0.3 for an early metal's d and 0.7 for a metal's p."}, "notes": ["Our DFT code projects the states on free atoms' orbitals, made orthogonal by Löwdin's method, and our own script averages over energy, so counts and shares are approximate.", "A shell's centre is the mean energy of the middle 80% of its filled states, over all its element's atoms, and its marks are the means around their 10% and 90% points. Its count includes its share of the bonds, so a formally empty shell has one too.", "What a shell has below the lowest energy that is counted, as in the 2s bands of N, O and F, is left out, so its count can be short.", "Energies are from the valence-band top, and states are counted down to −12 eV. A shell may have gaps between its marks, so its centre is a mean and needn't be a level. Weight in a distant band can pull a mark far out, and the centre too.", "The shares of the highest filled and the lowest empty state are means over any states that are degenerate with them. Those within 0.3 eV can differ, since a flatter band nearby can outweigh that state.", "The rest of the states lies in shells that aren't named, such as most elements' outer s, or in no orbital, as between the atoms. Most metals' empty p shells aren't projected on, so their neighbours' counts and shares take in part of that weight.", "The remaining notes are on the crystal's structure and ground state.", "In a wide-gap oxide of Ti, V, Nb, Ta, Mo or W, the gap in r²SCAN is typically 0 to 15% below the measured edge of absorption, by our tests."], "values": {"filled_shells": {"Ti 3d": {"electrons_per_atom": 1.9, "centre_eV": -2.97, "lower_mark_eV": -4.2, "upper_mark_eV": -1.1}, "O 2p": {"electrons_per_atom": 4.9, "centre_eV": -2.17, "lower_mark_eV": -4.1, "upper_mark_eV": -0.4}}, "shares_within_0.3_eV_of_the_valence_band_top_percent": {"O 2p": 94, "Ti 3d": 5, "the rest": 1}, "shares_within_0.3_eV_of_the_conduction_band_bottom_percent": {"Ti 3d": 94, "O 2p": 5, "the rest": 1}, "shares_of_the_highest_filled_state_percent": {"O 2p": 94, "Ti 3d": 5, "the rest": 1}, "shares_of_the_lowest_empty_state_percent": {"Ti 3d": 98, "O 2p": 2}}, "structure": {"cell": {"a": 12.188, "b": 3.733, "c": 6.561, "beta": 107.01}, "sites": [["Ti", "4i", 0.1006, 0, 0.2096], ["Ti", "4i", 0.1945, 0, 0.7827], ["O", "4i", 0.0583, 0, 0.8705], ["O", "4i", 0.133, 0, 0.5037], ["O", "4i", 0.264, 0, 0.153], ["O", "4i", 0.3615, 0, 0.7942]], "relaxed_in": "r²SCAN", "starting_structure": "a calculated one from the Materials Project"}, "ground_state": {"method": "r²SCAN", "program": "our DFT code", "energy_above_hull_meV_per_atom": 0, "magnetic_order": "none"}, "run_times": {"this_property": ["Our DFT code, r²SCAN single point with density of states (12 atoms, 196 k-points, 2,304-point k-mesh for the density of states): 30 s on 16 vCPUs (AMD EPYC)."]}}